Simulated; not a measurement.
{"film": "amorphous In–Ga–Zn oxide (In:Ga:Zn = 5:1:6)", "defect": "an oxygen vacancy", "method": "Plane-wave PAW DFT in VASP 6.6.1, with the potentials In_d, Ga_d_GW, Zn, O and H, at 450 eV, in a periodic amorphous cell of about 72 metal atoms, made self-consistent at the one k-point (¼, ¼, ¼). Each run begins with a rough one in PBEsol, which in a charged cell gives a BRMIX warning, as it starts from neutral atoms. Every run is a single point at a structure that r²SCAN relaxed in our DFT code, in a cell that a learned potential had quenched. A defect's structure is a minimum from a search about one site. It needn't be the lowest there, nor its charge the stable one. The cell has one defect for about 100 O, and a uniform background cancels any charge. Its O are matched to the perfect film's by the least movement, which also names any vacant site, and a distance from the defect is from the nearest of that site and its H. r²SCAN and LAK are meta-GGAs, and HSE06 is a screened hybrid. A shift is a core electron's binding energy, as XPS sees it, less its element's mean in the perfect cell. An initial-state shift has no hole, and is that of the depth of r²SCAN's 1s level, for the metals too. A shift with the hole comes from the cost in total energy of taking an electron from one atom's O 1s, In 3d, Ga 2p or Zn 2p shell and out of the cell, while the valence electrons relax, without spin, and the atoms and the other core electrons are held. That cost less the 1s level's depth is set against its mean over eight O, or two atoms of that metal, drawn at random from the perfect cell, and the difference is added to the initial-state shift. A defect's cell is aligned with the perfect one on the levels of the half of the atoms that lie furthest from the defect. The atoms described are any hydroxyl's O, the nearest metal to any H on metal and, where electrons are trapped, the nearby metal or pair of metals whose spheres gain most s electrons in r²SCAN. Beside an H, those must also match the metals that hold the electrons in our DFT code. If that leaves no O or no metal, the most changed one is added, which is that within 4 Å whose 1s level the defect moves most, up or down. In, Ga and Zn count as bonded to O within 2.65, 2.35 and 2.5 Å, and to H within 2.45, 2.2 and 2.25, and H to O within 1.3.", "film's_making": "The film is modelled by 7 cubic, periodic and stoichiometric cells of 162 atoms, with no surface and no hydrogen of their own. A learned potential cooled each from a melt, at 10 K/ps from 1,900 to 700 K, at no pressure. 1 more of this film's cells was dropped for beginning to crystallise. r²SCAN relaxed the cells to zero pressure, though a cube keeps a shear stress of about 1 GPa, and aged them: it put a vacancy (neutral, and +2) or a proton at each O, or a hydride beside each metal atom, relaxed, undid that and relaxed again, and kept any form that was over 0.04 eV lower with no O–O or metal–metal bond. A wider search can still find lower ones. A sputtered or ALD film isn't made so, and its structure may differ.", "known_errors": "An initial-state shift can have the wrong sign beside a defect: in our first 450 or so defects, r²SCAN's hole added 0.4 to 1.0 eV at a hydroxyl, and took 0.3 to 1.0 eV from a metal with trapped electrons, 0.2 ± 0.1 from a hydride's metal and 0.1 ± 0.2 from an O beside a vacancy. Beside a charged defect that was alone, with no free carriers, the shifts would be roughly 0.2 eV higher for each positive charge and lower for each negative one, which can be 100% of them, and that isn't added. The few drawn atoms leave the zero of the shifts with a hole unsure by about 0.04 eV, or 8% of a shift of 0.5 eV. In five defects' cells, a cutoff of 600 eV or four k-points moved r²SCAN's shifts by at most 0.01 eV, or 2% of their mean size. Between gases, such shifts were within about 5% of those of PySCF with all electrons, though each metal had only two or three gases. No larger cell was tried, and no second code has repeated a film.", "lab_check": "Against hydroxyls' measured O 1s shifts in eight crystalline hydroxides and oxyhydroxides, r²SCAN's were 14% (0.16 eV) off on average, mostly too small, which passes our bar of 25%. LAK's and HSE06's were 12% off. In amorphous InGaZnO₄, ZnGa₂O₄ and ZnAl₂O₄, seven separations of O 1s from a metal's line, less the same in that metal's own oxide, were 92% (0.23 eV) off in r²SCAN, which misses that bar, though the sources themselves scatter by 0.1 to 0.3 eV. The shifts of metal–metal bonds in GaSe and InSe had the right sign and were 33% too small, but are too few for a test. No shift at a vacancy or a hydride was checked.", "series": "XPS shifts: oxygen vacancies in amorphous In–Ga–Zn oxide (In:Ga:Zn = 5:1:6)", "cell": {"name": "cell 2, site 109", "atoms_with_no_defect": "In30 Ga6 Zn36 O90", "side_Å": 12.76, "film's_density_g/cm³": 6.14}, "charge": "0", "metals_about_the_vacant_site_in_the_perfect_film": "InGaZn2", "atoms_within_4_Å_of_the_defect_or_described_below,_by_their_numbers_in_this_cell,_xyz_in_Å": "the vacant site: 0.00 0.00 0.00; Ga 31: -0.63 1.31 0.27; In 29: 1.93 0.46 0.01; Zn 68: 0.20 -0.59 2.05; O 139: -1.76 0.34 1.31; O 109: -1.29 1.47 -1.52; Zn 42: -1.30 -0.27 -2.42; O 115: 2.10 -1.23 1.57; Zn 46: -0.81 -2.78 -0.10; O 74: -0.46 -2.38 1.72; O 116: 1.78 1.40 -2.00; O 89: -1.20 -2.13 -1.86; O 120: 2.71 -1.12 -1.30; O 151: -0.92 3.05 0.87; O 130: 2.00 2.25 1.68; Zn 52: 0.26 2.55 -2.33; Zn 36: 2.05 -0.28 -3.03; O 141: 0.28 -0.72 -3.67; O 110: 0.54 0.40 3.74; O 138: 0.96 -3.78 -0.12; Zn 67: -3.62 0.95 1.18; Zn 66: 1.53 -3.23 1.76", "about_this_form": ["In r²SCAN this form's highest filled level lies 0.3 to 0.7 eV under the conduction edge. "], "atoms": [{"line": "O 1s of atom 109", "is": "the most changed O within 4 Å", "neighbours_(and_how_many_O_each_metal_has)": "Ga at 1.91 Å (3 O), Zn at 1.96 Å (4 O), Zn at 2.02 Å (4 O), Zn at 2.05 Å (4 O)", "from_the_defect_Å": 2.48, "in_the_perfect_film": "Ga at 1.85 Å (4 O), Zn at 1.94 Å (4 O), Zn at 1.99 Å (5 O)", "moved_from_there_Å": 0.5, "initial-state_shift_in_r²SCAN_eV": 0.52, "of_which_the_change_from_the_perfect_film_eV": 0.73, "shift_with_the_hole_eV": {"r²SCAN": 0.51, "LAK": 0.46, "HSE06": 0.49}}, {"line": "In 3d of atom 29", "is": "a metal with a share of the trapped electrons", "neighbours": "O at 2.20, 2.21, 2.22, 2.30 and 2.45 Å; nearest metal Ga at 2.71 Å", "from_the_defect_Å": 1.98, "in_the_perfect_film": "O at 2.11, 2.15, 2.16, 2.17, 2.25 and 2.29 Å; nearest metal Zn at 2.95 Å", "moved_from_there_Å": 0.18, "s_electrons_gained_in_r²SCAN": 0.11, "initial-state_shift_in_r²SCAN_eV": 0.25, "of_which_the_change_from_the_perfect_film_eV": 0.33, "shift_with_the_hole_eV": {"r²SCAN": -0.25, "LAK": -0.27, "HSE06": -0.33}}, {"line": "Ga 2p of atom 31", "is": "a metal with a share of the trapped electrons", "neighbours": "O at 1.82, 1.86 and 1.91 Å; nearest metal In at 2.71 Å", "from_the_defect_Å": 1.48, "in_the_perfect_film": "O at 1.79, 1.84, 1.85 and 1.90 Å; nearest metal Zn at 2.79 Å", "moved_from_there_Å": 0.59, "s_electrons_gained_in_r²SCAN": 0.07, "initial-state_shift_in_r²SCAN_eV": 0.03, "of_which_the_change_from_the_perfect_film_eV": 0.2, "shift_with_the_hole_eV": {"r²SCAN": -0.55, "LAK": -0.61, "HSE06": -0.59}}], "other_atoms_within_4_Å": {"columns": "the atom (and its neighbours), its distance from the defect in Å, its initial-state shift in r²SCAN, and the change in that from the perfect film, in eV", "rows": ["Zn 68 (4 O) 2.14 0.61 0.28", "O 139 (GaZn2, was InGaZn) 2.22 -0.55 -0.39", "Zn 42 (4 O) 2.76 0.10 0.06", "O 115 (InGaZn2) 2.89 0.03 -0.13", "Zn 46 (4 O) 2.90 -0.04 -0.03", "O 74 (InZn3) 2.97 -0.39 -0.36", "O 116 (InZn3) 3.02 -0.06 -0.05", "O 89 (InZn3) 3.07 -0.18 -0.15", "O 120 (InGaZn2) 3.21 0.08 0.01", "O 151 (In2Ga, was InGaZn2) 3.30 -0.31 -0.31", "O 130 (In3Zn) 3.45 -0.16 -0.28", "Zn 52 (4 O) 3.47 -0.03 -0.03", "Zn 36 (4 O, was 5 O) 3.67 0.02 0.07", "O 141 (In2Zn2) 3.75 -0.20 -0.15", "O 110 (InZn3) 3.80 0.21 -0.22", "O 138 (Zn4) 3.90 -0.36 -0.02", "Zn 67 (4 O) 3.93 0.05 0.26", "Zn 66 (5 O) 3.98 -0.16 -0.46"]}, "initial-state_shifts_in_r²SCAN_of_the_cell's_89_O": {"mean_change_from_the_perfect_film_of_the_12_within_4_Å_eV": -0.11, "greatest_eV": {"here": 0.7, "at_the_same_sites_in_the_perfect_film": 0.75}, "number_over_+0.8_eV": {"here": 0, "at_the_same_sites_in_the_perfect_film": 0}}, "mean_seconds_for_one_hole_on_16_vCPUs,_with_the_last_two_starting_from_r²SCAN's_orbitals": {"the start in PBEsol": 274, "r²SCAN": 455, "LAK": 561, "HSE06": 2702}, "run_times": ["r²SCAN ground state, with core levels and field gradients, in VASP, 2 runs (161 to 162 atoms): 599 to 957 s each on 16 vCPUs (AMD EPYC).", "single points with a core hole in r²SCAN, then LAK, then HSE06, in VASP, 3 runs (161 atoms): 3,681 to 4,325 s each on 16 vCPUs (AMD EPYC).", "LAK ground state, with core levels and field gradients, in VASP (161 atoms): 1,069 s on 16 vCPUs (AMD EPYC).", "HSE06 ground state, with core levels and field gradients, in VASP (161 atoms): 3,419 s on 16 vCPUs (AMD EPYC)."]}